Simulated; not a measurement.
{"formula": "Cu2Mn3V(PO4)6", "space_group": "P1", "property": "magnetic ground state among collinear orders", "method": {"name": "r²SCAN+U (U = 3 eV on Cu, 1.7 eV on Mn and 1 eV on V)", "program": "dft", "known_error": "On oxides and halides with a U in our tests, it told rightly whether a magnet has a net moment or is an antiferromagnet in 158 of 184, missed measured ordered moments by 0.3 μB on average, and gave an order to 10 of 11 that really have none. Its competing phases and elements may have used any of our builds. Put on one zero, their energies agreed within 0.13 meV per atom in nine of ten, but about one magnetic run in fifty ended in another state."}, "notes": ["The moments are spins alone, and a site's is that within a sphere whose radius is about 0.4 of its atom's shortest bond.", "A label such as Cu2 counts that element's sites, in the structure's order.", "In our tests on ten oxides and oxychlorides of divalent Cu, the gap in r²SCAN with a U missed measured ones by 0.4 eV on average, and was from 1.0 too narrow to 0.4 too wide.", "Where Cu is beyond divalent, the gap and the moments can be false: r²SCAN with a U gave both to LaCuO₃, whose films are paramagnetic metals (Wang et al., arXiv:2504.07369, 2025).", "With a U, an order of the d orbitals can distort a crystal far more than it really does."], "caution": "Some of these results are doubtful; see the notes after them.", "structure": {"cell": {"a": 8.095, "b": 8.396, "c": 8.44, "alpha": 116.98, "beta": 92.18, "gamma": 118.42}, "sites": [["Cu", "1a", 0, 0, 0], ["Cu", "1a", 0.4867, 0.9854, 0.4901], ["Mn", "1a", 0.3519, 0.2815, 0.6385], ["Mn", "1a", 0.6264, 0.6962, 0.3357], ["Mn", "1a", 0.8464, 0.2731, 0.1302], ["V", "1a", 0.1295, 0.7011, 0.8423], ["P", "1a", 0.0263, 0.7672, 0.2323], ["P", "1a", 0.2428, 0.505, 0.4543], ["P", "1a", 0.4338, 0.1961, 0.9469], ["P", "1a", 0.5501, 0.785, 0.0279], ["P", "1a", 0.7304, 0.4621, 0.5104], ["P", "1a", 0.9484, 0.2055, 0.7443], ["O", "1a", 0.0166, 0.4371, 0.8195], ["O", "1a", 0.0483, 0.8107, 0.0685], ["O", "1a", 0.0877, 0.3412, 0.2545], ["O", "1a", 0.1029, 0.1629, 0.6789], ["O", "1a", 0.1758, 0.6199, 0.6063], ["O", "1a", 0.2253, 0.0036, 0.9137], ["O", "1a", 0.2259, 0.9156, 0.3872], ["O", "1a", 0.295, 0.3711, 0.49], ["O", "1a", 0.3813, 0.8071, 0.9734], ["O", "1a", 0.4154, 0.6863, 0.4434], ["O", "1a", 0.4364, 0.1737, 0.755], ["O", "1a", 0.4562, 0.3968, 0.0949], ["O", "1a", 0.5324, 0.5882, 0.8767], ["O", "1a", 0.5429, 0.8048, 0.2173], ["O", "1a", 0.5594, 0.2834, 0.5245], ["O", "1a", 0.5938, 0.1605, 0.9928], ["O", "1a", 0.6809, 0.5973, 0.4757], ["O", "1a", 0.7484, 0.0535, 0.5892], ["O", "1a", 0.7581, 0.9817, 0.0654], ["O", "1a", 0.7966, 0.3437, 0.3577], ["O", "1a", 0.8759, 0.8156, 0.3008], ["O", "1a", 0.8891, 0.6224, 0.7077], ["O", "1a", 0.9314, 0.1669, 0.9111], ["O", "1a", 0.9516, 0.5318, 0.1505]], "relaxed_in": "r²SCAN+U (U = 3 eV on Cu, 1.7 eV on Mn and 1 eV on V)", "starting_structure": "a calculated one from the Materials Project"}, "values": {"magnetic_order": "antiferromagnetic", "kind_of_order_is_decided_in_this_method": false, "net_moment_μB_per_formula_unit": 0.0, "site_moments_μB": {"Cu2": [0.78, -0.78], "Cu1": [0.75, -0.75], "Mn1": [3.28, -3.28], "Mn3": [2.54, -2.54], "Mn2": [3.27, -3.27], "V": [0.8, -0.8], "O24": [0.04, -0.04], "O2": [0.03, -0.03], "O6": [0.04, -0.04], "O10": [0.04, -0.04], "O12": [0.04, -0.04], "O15": [0.04, -0.04]}, "list_of_orders": [{"order": "the ground state's order (spins opposed in none of the Cu1–Mn3 pairs at 2.92 Å, none of the Mn1–V pairs at 4.40 Å, all of the Mn2–Mn3 pairs at 4.41 Å, all of the Cu1–Mn2 pairs at 4.85 Å, all of the Cu1–Mn1 pairs at 4.86 Å and none at 4.88 Å)", "energy_meV_per_magnetic_atom": -1.3}, {"order": "spins opposed in none of the Cu1–Mn3 pairs at 2.92 Å, all of the Mn1–V pairs at 4.40 Å, all of the Mn2–Mn3 pairs at 4.41 Å, half of the Cu1–Mn2 pairs at 4.85 Å, all of the Cu1–Mn1 pairs at 4.86 Å and all at 4.88 Å", "energy_meV_per_magnetic_atom": -1.0}, {"order": "spins opposed in none of the Cu1–Mn3 pairs at 2.92 Å, none of the Mn1–V pairs at 4.40 Å, all of the Mn2–Mn3 pairs at 4.41 Å, all of the Cu1–Mn2 pairs at 4.85 Å, none of the Cu1–Mn1 pairs at 4.86 Å and none at 4.88 Å", "energy_meV_per_magnetic_atom": -0.8}, {"order": "parallel spins on Cu1, Mn1, Mn3, Mn2 and V with Cu2 opposed", "energy_meV_per_magnetic_atom": 0}, {"order": "spins opposed in all of the Cu1–Mn3 pairs at 2.92 Å, all of the Mn1–V pairs at 4.40 Å, all of the Mn2–Mn3 pairs at 4.41 Å, half of the Cu1–Mn2 pairs at 4.85 Å, all of the Cu1–Mn1 pairs at 4.86 Å and none at 4.88 Å", "energy_meV_per_magnetic_atom": 0.1}]}, "ground_state": {"method": "r²SCAN+U", "program": "dft", "energy_above_hull_meV_per_atom": 61}, "notes_on_the_results": {"notes": ["By their coarse meshes of k-points, the list's energies can be several meV off.", "The crystal's relaxation began in space group R3 with 36 atoms in the primitive cell, and didn't keep that symmetry.", "The magnetic order is undecided, since the lowest states are too close to rank with confidence. One of them has a net moment of 1.0 μB per formula unit, and the values are for another. Spins are parallel out to 2.92 Å, and opposed in all of the Cu2–Mn2 pairs at 2.95 Å and in none of the Cu1–V pairs at 2.96 Å.", "This is the lowest state found from 95 collinear starts. The list's distances and energies, per Cu or Mn or V atom, are from rougher runs with fewer k-points, on the structure relaxed from parallel spins. With the full k-points, and relaxed only where that promised a gain, this state lies 1.3 meV per Cu or Mn or V atom below the state whose large Cu, Mn and V spins are parallel. Relaxing this order promised next to no gain, so its structure is the one to which the parallel start relaxed. In the rougher runs, an opposed order at +0.8 meV per Cu or Mn or V atom has a gap in r²SCAN+U that is 0.09 eV wider than parallel spins'. The list leaves out further states, from −0.1 up.", "The electrons with a U may settle in several states, and this is the lowest that a search found in this cell. The orbitals with a U have less symmetry than the starting structure, and the atoms were free to follow. A run that starts from free atoms' orbitals, with high parallel spins, ends instead in a metal. That lies 14 meV per atom above the lowest state that a search of the orbitals finds, with both on a starting guess that a learned potential had relaxed and DFT hadn't."]}}